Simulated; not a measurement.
{"formula": "LaIr2Zn9", "space_group": "I4_1/amd", "property": "Bader charges", "method": {"name": "r²SCAN, with Bader's analysis of the density", "program": "our DFT code", "known_error": "In our tests on over 100 crystals, our DFT code's and VASP's mean charges of an element differed by 0.01 e in the median, and by about 0.3 e at most, in perchlorates, where our DFT code's match a calculation with all the electrons."}, "notes": ["Sites are numbered by element in the order of the structure's list, and are given only where an element's atoms differ by 0.05 e or more.", "A Bader charge is not an oxidation state: in a salt it's usually smaller, and in an alloy it also counts how the atoms share the space.", "Our own script averages the atoms' charges, and gives any maximum of the density on a bond between two like atoms of a non-metal or metalloid to those atoms.", "Electrons between the atoms, as in an electride, count as an atom's unless the density has a maximum there.", "The values leave out spin–orbit coupling."], "values": {"mean_charges_e": {"La": 1.52, "Ir": -1.25, "Zn": 0.11}, "charges_of_unlike_sites_e": {"Zn1": 0.36, "Zn2": 0.08}, "mean_basin_volumes_Å3": {"La": 22.4, "Ir": 21.5, "Zn": 13.9}}, "structure": {"origin_choice": 2, "cell": {"a": 10.513, "c": 6.905}, "sites": [["La", "4a", 0, 0.75, 0.125], ["Ir", "8d", 0, 0, 0.5], ["Zn", "4b", 0, 0.25, 0.375], ["Zn", "32i", 0.1228, 0.0425, 0.1846]], "relaxed_in": "r²SCAN", "starting_structure": "a calculated one from the Alexandria database"}, "ground_state": {"method": "r²SCAN", "program": "our DFT code", "energy_above_hull_meV_per_atom": 0, "magnetic_order": "none"}, "run_times": {"this_property": ["Our DFT code, r²SCAN single point with Bader charges (24 atoms, 256 k-points): 38 s on 16 vCPUs (Intel Xeon)."]}}